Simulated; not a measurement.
{"formula": "Li5NpO6", "space_group": "C2/m", "property": "relaxed structure and formation energy", "method": {"name": "r²SCAN", "program": "dft", "known_error": "On compounds of Pa to Cm in our tests, with or without rVV10, it missed over 50 measured formation enthalpies by 0.07 to 0.08 eV per atom and 147 volumes by 2.2% on average."}, "notes": ["A learned potential took the relaxation's first steps, and DFT finished it. No distortion of lower symmetry was looked for, except any that an order of spins or orbitals brings, so the crystal may be unstable against one.", "The values with spin–orbit coupling rest on a further run, with no atom moved. All the others leave it out. With Pa to Cm we haven't tested the coupling's effect on the formation energy against measurement, and it can differ much between functionals and between programs.", "The hull is built from a list of measured and predicted phases of these elements, in the same method. Most of those were relaxed by a learned potential and then loosely by DFT, which in a few left the potential's cell as it was.", "In our tests the cohesive energies of Th to Cm missed by up to 1 eV per atom.", "A label such as Li1 counts that element's sites, in the structure's order.", "The formation energy is relative to bcc Li, α-Np and O₂ molecules.", "Our list of phases has no other structure of this formula, so none was compared.", "Neptunium has no stable isotope, so this crystal is radioactive.", "Where empty 5f levels set the gap, that in r²SCAN can be far narrower than a hybrid functional's, and we haven't tested it against measurement.", "With spin–orbit coupling a gap in r²SCAN is usually too narrow, so it needn't be nearer the real one than the gap without."], "structure": {"cell": {"a": 5.183, "b": 9.032, "c": 5.132, "beta": 109.04}, "sites": [["Li", "2a", 0, 0, 0], ["Li", "4g", 0, 0.3145, 0], ["Li", "4h", 0, 0.1675, 0.5], ["Np", "2d", 0, 0.5, 0.5], ["O", "4i", 0.2612, 0, 0.7307], ["O", "8j", 0.2379, 0.3416, 0.7425]], "relaxed_in": "r²SCAN", "before_relaxation": {"source": "a calculated one from the Alexandria database", "space_group": "C2/m", "cell": {"a": 5.264, "b": 9.128, "c": 5.216, "beta": 109.45}, "sites": [["Li", "2a", 0, 0, 0], ["Li", "4g", 0, 0.3175, 0], ["Li", "4h", 0, 0.167, 0.5], ["Np", "2d", 0, 0.5, 0.5], ["O", "4i", 0.2636, 0, 0.7302], ["O", "8j", 0.2369, 0.3425, 0.7416]]}}, "values": {"formation_energy_eV_per_atom": -2.458, "energy_above_hull_meV_per_atom": 0, "cohesive_energy_eV_per_atom": 4.9, "band_gap_eV": 1.19, "gap_is_direct": false, "least_direct_gap_eV": 1.2, "density_g_per_cm3": 5.38, "volume_Å3_per_atom": 9.46, "magnetic_order": "none", "formation_energy_with_spin_orbit_eV_per_atom": -2.494, "band_gap_with_spin_orbit_eV": 1.01, "least_direct_gap_with_spin_orbit_eV": 1.01, "dimensions_of_bonding": 3, "is_polar": false, "nearest_neighbours_Å": {"Np–O": 1.97, "Li–O": 2.1}, "neighbours": {"Li1": "6 O (4 at 2.11 and 2 at 2.23 Å) [LiO₆ octahedron, angles 85 to 95°]", "Li2": "6 O (4 at 2.10 and 2 at 2.27 Å) [LiO₆ octahedron, angles 81 to 96°]", "Li3": "6 O (4 at 2.12 and 2 at 2.13 Å) [LiO₆ octahedron, angles 83 to 93°]", "Np": "6 O (2 at 1.97 and 4 at 2.03 Å) [NpO₆ octahedron]", "O1": "1 Np at 1.97 Å and 5 Li (2 at 2.12, 1 at 2.23 and 2 at 2.27 Å)", "O2": "1 Np at 2.03 Å and 5 Li at 2.10 to 2.13 Å"}, "shortest_distances_of_other_pairs_Å": {"Li–Li": 2.84, "Li–Np": 2.99}, "lowest_mixture_of_other_formulas": [{"formula": "Li6NpO6", "space_group": "R-3m", "share_of_atoms": 0.542, "formation_energy_eV_per_atom": -2.495, "structure_is_by_analogy": true}, {"formula": "Li4NpO5", "space_group": "I4/m", "share_of_atoms": 0.417, "formation_energy_eV_per_atom": -2.626, "structure_is_from": "the Materials Project"}, {"formula": "O2", "space_group": "C2/m", "share_of_atoms": 0.042, "formation_energy_eV_per_atom": -0.028, "structure_is_from": "the Materials Project"}], "energy_above_that_mixture_meV_per_atom": -12}, "notes_on_the_results": {"notes": ["Through their 6 O, Li1 and Li2 each share edges with 10 Li and 2 Np, and corners with 4 Li (Li–O–Li 170 to 175°) and 2 Np. Through its 6 O, Li3 shares edges with 9 Li and 3 Np, and corners with 6 Li (Li–O–Li 170 to 175°). Through its 6 O, Np shares edges with 12 Li, and corners with 6 Li.", "The relaxed crystal is itself among the listed phases, one built by analogy with a form of Na₅NpO₆.", "No moments survive from a start with parallel spins.", "The band gap is indirect, from a point near k = (0.4, 0.03, −0.37) to the zone-boundary point k = (0, 1, 0.5). The least direct gap lies at a point near k = (0.41, 0.03, −0.37). Here k is in the reciprocal axes of the conventional cell."]}, "run_times": {"relaxation_and_ground_state": ["The learned potential PET-OMat, first guess at the structure, which DFT may not use (12 atoms): 9 s on 4 vCPUs (AMD EPYC).", "r²SCAN single point, 3 runs (12 atoms): from 4 s (60 k-points) to 39 s (100 k-points, spin-polarised) on 4 vCPUs, summing to 65 s.", "r²SCAN single point (12 atoms, 100 k-points, spin-polarised): 17 s on 16 vCPUs (AMD EPYC).", "r²SCAN relaxation (12 atoms, 100 k-points, 8 steps): 26 s on 4 vCPUs (AMD EPYC).", "r²SCAN single point with band energies (12 atoms, 100 k-points, bands at 151 k-points): 6 s on 16 vCPUs (Intel Xeon).", "r²SCAN single point with band energies, 2 runs (12 atoms, 100 k-points): 7 s (bands at 34 k-points) and 14 s (bands at 47 k-points) on 4 vCPUs.", "r²SCAN+SOC single point with band energies, 2 runs (12 atoms, 60 k-points): 7 s (bands at 12 k-points) and 42 s (with a search for the band edges over many further k-points) on 16 vCPUs (AMD EPYC).", "Together these used 27 vCPU-minutes."]}}